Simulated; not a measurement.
{"film": "amorphous LaAlO₃", "gas": "CH₃OH", "bond": "La–O", "reaction": "La–O + CH₃OH → La–OCH₃ + H–O", "method": "Plane-wave PAW DFT in VASP 6.6.1, at Γ, in fixed periodic cells with one molecule and no spin. The learned potential PET-MAD, with D3(BJ), proposed paths from each bond's roomiest sides, chose the bonds that DFT repeats, and chose the optimiser's steps. r²SCAN+rVV10 converged every minimum and saddle on its own forces at 400 eV, and relaxed down both sides of each saddle. Vibrations, and the energies that an outcome or a doubt quotes, are also at those settings. The other energies are single points at those structures, at 600 eV and with harder PAW datasets for most non-metals, in r²SCAN+rVV10, r²SCAN, rev-vdW-DF2 and PBE0-D3(BJ), of which the last three may prefer other structures. The top and the products were also tried as a triplet and with opposed spins, in r²SCAN+rVV10.", "cells": "The film is modelled by 6 periodic cells, with no surface, which were chosen from 8 for a low energy and a wide gap. First the learned potential PET-MAD-S 1.6 quenched them from the melt at a median of about 60 K/ps, with springs to keep hot anions from pairing. r²SCAN, in an earlier build of our DFT code, then aged each by keeping whichever of over 100 local disturbances lowered it, and r²SCAN+rVV10 relaxed it to zero stress. This record uses 3 of them, with their atoms relaxed again in VASP.", "atoms_in_a_cell": {"Al": 21, "La": 21, "O": 63}, "check_against_measurements": "These reactions missed our check against the literature, which is thin, and covers only H₂O and H₂ at Si–O, Ge–O, Si–Si and Si–N. With zero-point energies, r²SCAN+rVV10's lowest energies of reaction were 0.5 to 1.6 eV under four measured enthalpies, in silica, a sodium silicate and amorphous silicon, with one sign right. That mean error of 1.1 eV, or 530% of their size, misses both our first mark of 35% and the looser 0.3 eV that replaced it. Looking afterwards, we found each measured value between our lowest and typical ones, so these quickly made cells' most strained bonds are probably weaker than those that such measurements see. Only two of three measured orders were right, as H₂ came out harder to free from silicon than from its nitride. Two barriers met their mark of 25% on average, which says little: H₂'s release from silicon was 36% too high, and SiO₂'s typical barrier for H₂O matched a value that a model only extrapolates from the growth of cracks.", "known_errors": "In 14 such reactions of small molecules, all four functionals put the top too low against CCSD(T), by 0.16 to 0.23 eV on average (12 to 18%). So their agreement doesn't bound the error, and a rate may be 10³ to 10⁴ times too high at 25 °C, though tunnelling would raise the true one. Their energies of reaction were 0.03 to 0.05 eV off (4 to 8%). At 26 bonds in films, none of them a sulphide or selenide, our second DFT code agreed in r²SCAN+rVV10 to about 0.01 eV (1 to 2%). So did a 2×2×2 mesh, but for In₂O₃ and silicon's Si–Si, where it was 0.05 to 0.08 eV higher (3 to 13%). The search can miss the molecule's lowest pose near a bond, which leaves a barrier too low. The rest is by the learned potential. In a cell twice as wide, tops moved by 0.05 eV on average (3%) and products by 0.08 eV (13%), mostly down. The choice of random bonds leaves a typical value unsure by about 0.2 eV (11% of a top, and 27% of an energy of reaction), and a lowest value depends on these cells' few most strained bonds. The search is less sure in a film with a metal. In three of six such cases, twice the effort found a top or products 0.3 to 0.4 eV lower (about half the lowest values' mean size). It moved medians by up to 0.4 eV (45% of their mean size) for H₂O, and by up to 1.9 eV (160%) for HBr in Al₂O₃, so a large molecule's typical values in a dense film mean little.", "definitions": "The molecule H–Y splits across one of the film's bonds M–X, to give M–Y and X–H. Here M is La, X is O, and Y is the molecule's O. At a metal, Y usually ends among several cations, of which M is only one and needn't be the nearest, so a film's different bonds can give much the same products. Energies over the free gas include the strain of making room in a cell of fixed volume, which a surface would spare, and which can outweigh the bonds' own energies in a dense film or for a large molecule. The molecule reacts alone, inside the film. A second molecule, a surface, a charge or a radical can lower the barrier greatly. Other reactions, as where H goes to an atom that isn't bonded to M, weren't searched, and may be easier or end lower. These products too may lie lower once they have moved further apart. The top is the path's highest saddle, and the barrier counts from the lowest minimum found before it, which is usually the intact molecule near the bond or bound to M. Its way through the film to that minimum isn't included, and may be the slower step. The potential also proposed other forms of the molecule and of the products near the path's two ends, and the ways between those and the path weren't followed. The energy of reaction is that of the products' lowest form found. Where the film relaxed lower once the gas was taken away, energies count from that. Rates are for one bond, by harmonic transition-state theory, with no tunnelling or back reaction. Only the molecule, M, X and X's own H vibrate, none more softly than 60 cm⁻¹. A prefactor goes with the barrier as given, and so holds the zero-point term. The rate at 1 bar is the rate once there times the chance that a molecule is there, in equilibrium with an ideal gas, and free energies have each gas at 1 bar. The film needn't last at these temperatures.", "search": "The cells have 413 such bonds. The potential searched 24 at random, and 24 more whose tops or products were their cell's lowest in a quicker look at the rest. At the random ones it found a saddle at 8, the molecule falling apart once it was put there at 7, the molecule splitting at another bond first at 7 and products that didn't last at 2. Those counts aren't DFT's. At each bond with a barrier the potential then tried eight more poses of the intact molecule, and any in which the film had moved far or settled was passed over. DFT relaxed the lowest if it looked likely to add at least 0.08 eV and a tenth to the barrier, beyond any lasting change of the film at the path's start. ", "summary_eV": {"the lowest top over the free gas": {"note": "Of the 6 bonds studied, the molecule falls apart with no barrier once it's put there at 2 and splits at another bond first at 1. The lowest start with no barrier lies about 0.2 eV under the free gas, in r²SCAN+rVV10. By the potential, the molecule splits at another bond first at 7 of 24 random bonds, so it may have easier ways to react."}, "the barrier at the bond with the lowest top": {"note": "Of the 6 bonds studied, the molecule falls apart with no barrier once it's put there at 2 and splits at another bond first at 1. By the potential, the molecule splits at another bond first at 7 of 24 random bonds, so it may have easier ways to react."}, "the lowest energy of reaction": {"r²SCAN+rVV10": -1.37, "r²SCAN": -0.86, "rev-vdW-DF2": -1.01, "PBE0-D3(BJ)": -1.38, "note": "M and X stay bonded."}, "a typical top over the free gas": {"r²SCAN+rVV10": 2.23, "r²SCAN": 2.73, "rev-vdW-DF2": 2.37, "PBE0-D3(BJ)": 2.17, "note": "It's over 3 bonds. The potential found a path of this reaction's own at only 15 of 24 random bonds. M and X stay bonded at 3 of them. A doubt at one of them: With the gas taken from the path's start, the film relaxes to a form 0.90 eV over its first, so energies over the bare film may be too high by as much, and the barrier off by as much. The path's own end is only 0.07 eV under its top, so the way on to the products' lowest form may pass higher."}, "a typical barrier": {"note": "None is given at a metal, where it would mostly measure dragging a bound molecule from another cation to a crowded bond."}, "a typical energy of reaction": {"r²SCAN+rVV10": 1.56, "r²SCAN": 2.07, "rev-vdW-DF2": 1.71, "PBE0-D3(BJ)": 1.54, "note": "It's over 3 bonds. The potential found a path of this reaction's own at only 15 of 24 random bonds. M and X stay bonded at 3 of them. A doubt at one of them: With the gas taken from the path's start, the film relaxes to a form 0.90 eV over its first, so energies over the bare film may be too high by as much, and the barrier off by as much."}}, "methods_agree_on": {"the sign of the lowest energy of reaction": true, "the sign of a typical energy of reaction": true, "the order of the bonds' tops": true, "the order of their energies of reaction": true}, "bonds": [{"cell": 1, "atoms_M_and_X": [28, 46], "chosen_for": "being typical", "outcome": "The path has one saddle. The barrier counts from another minimum of the molecule's, which lies 0.38 eV under the path's start. The molecule rests on another atom than M, and the barrier includes its move from there, where it may split more easily. With the rest of the film held, the reacting atoms have no unstable vibration at the top, so their softest stands in for it, and any rate is rougher. The products' lowest form is 0.08 eV under the path's own end. M and X stay bonded in the products.", "over_the_free_gas_and_the_bare_film_eV": {"before the top": {"r²SCAN+rVV10": 1.31, "r²SCAN": 1.82, "rev-vdW-DF2": 1.54, "PBE0-D3(BJ)": 1.28}, "top": {"r²SCAN+rVV10": 2.14, "r²SCAN": 2.64, "rev-vdW-DF2": 2.33, "PBE0-D3(BJ)": 2.09}, "products": {"r²SCAN+rVV10": 2.05, "r²SCAN": 2.57, "rev-vdW-DF2": 2.22, "PBE0-D3(BJ)": 2.11}}, "barrier_eV": {"r²SCAN+rVV10": 0.83, "r²SCAN": 0.82, "rev-vdW-DF2": 0.79, "PBE0-D3(BJ)": 0.81}, "r²SCAN+rVV10": {"zero-point_energies_to_add_eV": {"before the top": 0.13, "top": 0.12, "products": 0.14}, "bare_film": {"M's_neighbours_Å": "O 2.30, O 2.35, O 2.44, O 2.50, O 2.56, O 2.64, O 2.72", "X's_neighbours_Å": "Al 1.72, Al 1.76, La 2.64", "angles_at_X_from_M_degrees": [92, 113], "distances_Å": {"M–X": 2.64}, "Bader_charges": {"M": 2.14, "X": -1.63}, "gap_at_Γ_eV": {"r²SCAN+rVV10": 3.95, "PBE0-D3(BJ)": 5.87}}, "before the top": {"distances_Å": {"M–X": 3.65, "M–Y": 3.37, "Y–H": 1.02, "X–H": 1.5}, "Bader_charges": {"M": 2.12, "X": -1.61, "Y": -1.26, "H": 0.65}, "Y's_neighbours_Å": "H 1.02, C 1.41, La 2.70", "other_bonds_changed": {"made": {"La(M)–O": 1, "La(M)–C": 1, "La–O(Y)": 1, "La–O": 2}, "parted": {"La–O": 2}}, "gap_at_Γ_eV": {"r²SCAN+rVV10": 3.96, "PBE0-D3(BJ)": 5.91}}, "top": {"distances_Å": {"M–X": 3.23, "M–Y": 2.37, "Y–H": 1.73, "X–H": 0.98}, "Bader_charges": {"M": 2.12, "X": -1.52, "Y": -1.29, "H": 0.66}, "other_bonds_changed": {"made": {"La–C": 1, "La(M)–C": 1}, "parted": {"Al–O": 1, "La–O": 1}}, "gap_at_Γ_eV": {"r²SCAN+rVV10": 3.97, "PBE0-D3(BJ)": 5.92}}, "products": {"distances_Å": {"M–X": 3.09, "M–Y": 2.42, "Y–H": 1.97, "X–H": 0.98}, "Bader_charges": {"M": 2.12, "X": -1.5, "Y": -1.31, "H": 0.64}, "Y's_neighbours_Å": "C 1.37, Al 2.04, La 2.42", "other_bonds_changed": {"made": {"Al–O": 1, "Al–O(Y)": 1, "La–C": 1, "La(M)–C": 1}, "parted": {"Al–O": 1, "La–O": 1}}, "gap_at_Γ_eV": {"r²SCAN+rVV10": 3.96, "PBE0-D3(BJ)": 5.89}}, "atoms_about_M_at_the_top_Å": "La(M) 0.00 0.00 0.00; O 1.75 0.12 -1.44; O(Y) -0.41 1.78 1.51; O 1.89 0.63 1.43; H 0.73 2.38 -0.14; O -1.19 1.73 -1.39; O -1.17 -2.19 0.42; O -2.58 0.01 0.10; O 1.71 -2.12 0.44; C 0.39 2.69 0.88; H(H) -1.00 0.71 2.73; O(X) -0.40 0.09 3.20; Al 1.18 1.08 3.01; H 1.37 2.82 1.36; H -0.12 3.65 0.73; O 0.21 -2.58 2.77; Al -1.02 -1.53 3.49; O -2.51 -1.83 2.68; O 0.77 2.68 3.72; O -2.57 2.50 3.86; Al -0.88 2.73 4.48; O -1.28 -1.88 5.14; O -0.65 1.56 5.74", "rates": {"25 °C": {"log10_prefactor_per_s": 12.7, "log10_rate_once_there_per_s": -1.4, "log10_rate_at_1_bar_per_s": -35.4, "its_range_over_the_methods": [-43.9, -34.6], "free_energy_of_reaction_eV": 2.76}, "400 °C": {"log10_prefactor_per_s": 12.6, "log10_rate_once_there_per_s": 6.3, "log10_rate_at_1_bar_per_s": -14.5, "its_range_over_the_methods": [-18.2, -14.1], "free_energy_of_reaction_eV": 3.54}, "900 °C": {"log10_prefactor_per_s": 12.5, "log10_rate_once_there_per_s": 9.0, "log10_rate_at_1_bar_per_s": -7.2, "its_range_over_the_methods": [-9.3, -7.0], "free_energy_of_reaction_eV": 4.54}}}}, {"cell": 1, "atoms_M_and_X": [30, 44], "chosen_for": "being typical", "no_result": "r²SCAN+rVV10 gave no result here. The search hadn't ended after 171 DFT calculations."}, {"cell": 1, "atoms_M_and_X": [33, 64], "chosen_for": "being typical", "outcome": "The path has one saddle. The barrier counts from another minimum of the molecule's, which lies 0.52 eV under the path's start. The molecule rests on another atom than M, and the barrier includes its move from there, where it may split more easily. The products' lowest form is 0.40 eV under the path's own end. M and X stay bonded in the products.", "over_the_free_gas_and_the_bare_film_eV": {"before the top": {"r²SCAN+rVV10": 1.29, "r²SCAN": 1.79, "rev-vdW-DF2": 1.48, "PBE0-D3(BJ)": 1.25}, "top": {"r²SCAN+rVV10": 2.73, "r²SCAN": 3.23, "rev-vdW-DF2": 2.86, "PBE0-D3(BJ)": 2.66}, "products": {"r²SCAN+rVV10": 1.54, "r²SCAN": 2.04, "rev-vdW-DF2": 1.73, "PBE0-D3(BJ)": 1.46}}, "barrier_eV": {"r²SCAN+rVV10": 1.44, "r²SCAN": 1.44, "rev-vdW-DF2": 1.38, "PBE0-D3(BJ)": 1.41}, "r²SCAN+rVV10": {"zero-point_energies_to_add_eV": {"before the top": 0.12, "top": 0.0, "products": 0.13}, "top's_imaginary_wavenumber_with_the_rest_of_the_film_held_per_cm": 784, "bare_film": {"M's_neighbours_Å": "O 2.38, O 2.46, O 2.48, O 2.56, O 2.63, O 2.68", "X's_neighbours_Å": "Al 1.75, La 2.41, La 2.50, La 2.68", "angles_at_X_from_M_degrees": [92, 100, 141], "distances_Å": {"M–X": 2.68}, "Bader_charges": {"M": 2.19, "X": -1.51}, "gap_at_Γ_eV": {"r²SCAN+rVV10": 3.95, "PBE0-D3(BJ)": 5.87}}, "before the top": {"distances_Å": {"M–X": 2.66, "M–Y": 4.19, "Y–H": 1.05, "X–H": 5.66}, "Bader_charges": {"M": 2.16, "X": -1.51, "Y": -1.32, "H": 0.66}, "Y's_neighbours_Å": "H 1.05, C 1.40, Al 2.16, La 3.01", "other_bonds_changed": {"made": {"Al–O(Y)": 1, "La–C": 1}}, "gap_at_Γ_eV": {"r²SCAN+rVV10": 3.95, "PBE0-D3(BJ)": 5.89}}, "top": {"distances_Å": {"M–X": 2.63, "M–Y": 2.44, "Y–H": 1.13, "X–H": 1.4}, "Bader_charges": {"M": 2.15, "X": -1.5, "Y": -1.26, "H": 0.62}, "other_bonds_changed": {"made": {"Al–O": 1, "La–O": 1, "La(M)–O": 1}, "parted": {"Al–O": 1, "La(M)–O": 1}}, "gap_at_Γ_eV": {"r²SCAN+rVV10": 3.85, "PBE0-D3(BJ)": 5.79}}, "products": {"distances_Å": {"M–X": 2.75, "M–Y": 2.89, "Y–H": 3.19, "X–H": 0.99}, "Bader_charges": {"M": 2.18, "X": -1.48, "Y": -1.4, "H": 0.62}, "Y's_neighbours_Å": "C 1.40, Al 1.90, Al 1.96, La 2.89", "other_bonds_changed": {"made": {"Al–O(Y)": 2, "Al–O": 1, "La–O": 1, "La–C": 1}, "parted": {"Al–O": 1, "La–O": 2}}, "gap_at_Γ_eV": {"r²SCAN+rVV10": 3.83, "PBE0-D3(BJ)": 5.8}}, "atoms_about_M_at_the_top_Å": "La(M) 0.00 0.00 0.00; O -0.83 -1.18 1.80; O -0.84 -1.40 -1.64; H(H) -0.55 2.09 -1.12; O(Y) 0.26 2.40 -0.39; O 2.25 0.42 1.03; O(X) -1.68 1.36 -1.50; O 1.96 -1.66 -0.72; O 1.27 0.83 -2.46; H 2.14 2.20 -1.24; C 1.57 2.87 -0.61; O 0.82 2.39 2.43; H 2.08 3.01 0.33; Al -2.96 2.30 -0.73; O -2.41 2.86 0.82; La -3.06 -0.89 -2.16; Al 0.73 2.34 -3.23; H 1.64 3.81 -1.17; O -0.28 3.69 -2.58; Al 0.33 4.03 2.08; O -4.47 1.31 -0.70; O 0.18 4.79 0.54; Al -0.36 4.74 -1.12; O -3.46 3.62 -1.84", "rates": {"25 °C": {"log10_prefactor_per_s": 14.9, "log10_rate_once_there_per_s": -9.5, "log10_rate_at_1_bar_per_s": -43.2, "its_range_over_the_methods": [-51.6, -42.0], "free_energy_of_reaction_eV": 2.25}, "400 °C": {"log10_prefactor_per_s": 14.0, "log10_rate_once_there_per_s": 3.2, "log10_rate_at_1_bar_per_s": -17.6, "its_range_over_the_methods": [-21.4, -17.1], "free_energy_of_reaction_eV": 3.04}, "900 °C": {"log10_prefactor_per_s": 13.8, "log10_rate_once_there_per_s": 7.6, "log10_rate_at_1_bar_per_s": -8.8, "its_range_over_the_methods": [-10.9, -8.4], "free_energy_of_reaction_eV": 4.04}}}}, {"cell": 2, "atoms_M_and_X": [37, 97], "chosen_for": "a low top", "outcome": "Once put beside the bond, the molecule falls apart with no barrier. It was let go from a structure that the potential had relaxed with the molecule held together, which is no minimum, and which r²SCAN+rVV10 at 400 eV puts about 0.0 eV over the free gas. M and X stay bonded in the products.", "over_the_free_gas_and_the_bare_film_eV": {"products": {"r²SCAN+rVV10": -0.21, "r²SCAN": 0.29, "rev-vdW-DF2": 0.08, "PBE0-D3(BJ)": -0.28}}, "r²SCAN+rVV10": {"zero-point_energies_to_add_eV": {"products": 0.07}, "bare_film": {"M's_neighbours_Å": "O 2.43, O 2.45, O 2.45, O 2.49, O 2.53, O 2.60, O 2.88", "X's_neighbours_Å": "Al 1.77, La 2.40, La 2.45", "angles_at_X_from_M_degrees": [96, 122], "distances_Å": {"M–X": 2.45}, "Bader_charges": {"M": 2.19, "X": -1.51}, "gap_at_Γ_eV": {"r²SCAN+rVV10": 4.14, "PBE0-D3(BJ)": 6.0}}, "products": {"distances_Å": {"M–X": 2.78, "M–Y": 2.54, "Y–H": 1.6, "X–H": 1.01}, "Bader_charges": {"M": 2.18, "X": -1.5, "Y": -1.25, "H": 0.66}, "Y's_neighbours_Å": "C 1.40, La 2.54, La 2.58, La 3.06", "other_bonds_changed": {"made": {"La–O": 6, "La–O(Y)": 1}, "parted": {"La–O": 6, "La(M)–O": 1}}, "gap_at_Γ_eV": {"r²SCAN+rVV10": 4.38, "PBE0-D3(BJ)": 6.2}}, "atoms_about_M_in_the_products_Å": "La(M) 0.00 0.00 0.00; O -1.04 -2.11 0.35; O 1.49 0.15 -1.91; O -1.75 1.67 0.28; O 0.92 2.14 0.86; O -1.64 -0.24 -1.86; O(Y) 2.23 -0.85 0.86; H(H) 1.30 -0.75 2.15; O(X) 0.44 -0.60 2.67; C 3.17 0.16 1.07; H 3.30 0.77 0.16; H 2.92 0.79 1.95; La -1.27 -2.53 2.57; O 2.07 -3.40 -0.09; Al 0.39 0.70 3.92; O -1.19 1.48 3.72; H 4.18 -0.24 1.26; La 3.61 -2.94 1.52; O 3.17 -0.99 3.70; O -1.76 -1.12 4.51; O 0.86 -0.07 5.41", "rates": {"25 °C": {"free_energy_of_reaction_eV": 0.44}, "400 °C": {"free_energy_of_reaction_eV": 1.19}, "900 °C": {"free_energy_of_reaction_eV": 2.16}}}, "doubts": ["Some of these results are doubtful; see the notes after them."], "notes_on_the_results": {"doubts": ["With the gas taken from the path's start, the film relaxes to a form 0.73 eV over its first, so energies over the bare film may be too high by as much."]}}, {"cell": 3, "atoms_M_and_X": [23, 103], "chosen_for": "a low top", "outcome": "Once put beside the bond, the molecule falls apart with no barrier. It was let go from a structure that the potential had relaxed with the molecule held together, which is no minimum, and which r²SCAN+rVV10 at 400 eV puts about 0.2 eV under the free gas. M and X stay bonded in the products.", "over_the_free_gas_and_the_bare_film_eV": {"products": {"r²SCAN+rVV10": -1.08, "r²SCAN": -0.57, "rev-vdW-DF2": -0.72, "PBE0-D3(BJ)": -1.15}}, "r²SCAN+rVV10": {"zero-point_energies_to_add_eV": {"products": 0.11}, "bare_film": {"M's_neighbours_Å": "O 2.28, O 2.34, O 2.35, O 2.45, O 2.50, O 2.79", "X's_neighbours_Å": "La 2.26, La 2.37, La 2.51, La 2.79", "angles_at_X_from_M_degrees": [87, 127, 130], "distances_Å": {"M–X": 2.79}, "Bader_charges": {"M": 2.12, "X": -1.36}, "gap_at_Γ_eV": {"r²SCAN+rVV10": 4.15, "PBE0-D3(BJ)": 6.04}}, "products": {"distances_Å": {"M–X": 3.09, "M–Y": 2.65, "Y–H": 1.71, "X–H": 0.98}, "Bader_charges": {"M": 2.12, "X": -1.38, "Y": -1.35, "H": 0.62}, "Y's_neighbours_Å": "C 1.42, Al 1.87, La 2.65, La 3.05", "other_bonds_changed": {"made": {"Al–O(Y)": 1, "La–C": 1}}, "gap_at_Γ_eV": {"r²SCAN+rVV10": 4.24, "PBE0-D3(BJ)": 6.14}}, "atoms_about_M_in_the_products_Å": "La(M) 0.00 0.00 0.00; O 0.38 0.85 2.09; O -1.04 -1.88 -0.97; O 2.27 -0.34 -0.56; O 0.00 -1.85 1.53; O -1.02 1.48 -1.76; O(Y) -1.79 1.91 0.46; H(H) -2.44 0.45 1.04; O(X) -2.77 -0.44 1.30; Al -2.74 1.56 -1.12; H -1.70 1.87 2.51; C -2.30 2.33 1.71; La -2.12 -2.75 1.32; H -3.33 2.02 1.82; O -3.58 -2.45 -0.54; H -2.28 3.41 1.82; O -0.77 4.57 0.80; O -4.40 1.82 -0.23; La -3.51 -0.27 3.56; La -4.95 -0.73 -0.06", "rates": {"25 °C": {"free_energy_of_reaction_eV": -0.39}, "400 °C": {"free_energy_of_reaction_eV": 0.37}, "900 °C": {"free_energy_of_reaction_eV": 1.34}}}}, {"cell": 3, "atoms_M_and_X": [26, 52], "chosen_for": "low products", "outcome": "By the potential, the molecule splits at another bond first, so only these products are given, as DFT relaxed them from the potential's. M and X stay bonded in the products.", "over_the_free_gas_and_the_bare_film_eV": {"products": {"r²SCAN+rVV10": -1.37, "r²SCAN": -0.86, "rev-vdW-DF2": -1.01, "PBE0-D3(BJ)": -1.38}}, "r²SCAN+rVV10": {"zero-point_energies_to_add_eV": {"products": 0.12}, "bare_film": {"M's_neighbours_Å": "O 2.25, O 2.34, O 2.37, O 2.42, O 2.61, O 2.89", "X's_neighbours_Å": "La 2.34, La 2.37, La 2.70, La 2.86", "angles_at_X_from_M_degrees": [96, 115, 138], "distances_Å": {"M–X": 2.37}, "Bader_charges": {"M": 2.11, "X": -1.38}, "gap_at_Γ_eV": {"r²SCAN+rVV10": 4.15, "PBE0-D3(BJ)": 6.04}}, "products": {"distances_Å": {"M–X": 2.59, "M–Y": 2.98, "Y–H": 4.22, "X–H": 0.98}, "Bader_charges": {"M": 2.13, "X": -1.36, "Y": -1.35, "H": 0.59}, "Y's_neighbours_Å": "C 1.40, Al 1.85, La 2.60, La 2.98, La 3.08", "other_bonds_changed": {"made": {"Al–O(Y)": 1, "La–O(Y)": 1, "La(M)–C": 1}, "parted": {"La–O(X)": 1}}, "gap_at_Γ_eV": {"r²SCAN+rVV10": 4.15, "PBE0-D3(BJ)": 6.05}}, "atoms_about_M_in_the_products_Å": "La(M) 0.00 0.00 0.00; O 0.06 -2.26 -0.08; O -1.05 1.46 -1.45; O 2.10 -0.53 1.14; H -2.10 -1.47 0.21; O 0.78 2.02 1.39; O(X) 1.50 -0.23 -2.10; O -0.48 -0.61 2.51; H -2.67 0.18 -0.27; H(H) 2.11 -0.79 -1.57; C -2.66 -0.89 -0.54; O(Y) -2.09 -1.11 -1.80; La -0.44 -3.08 -2.15; H -3.69 -1.22 -0.52; La 2.83 1.89 -2.60; O -1.34 -1.59 -3.99; O 4.43 0.89 -0.69; O 3.86 -2.04 -1.39; Al -3.07 -1.57 -3.31; O 1.89 -3.47 -2.79; Al 2.98 -3.59 -1.43; O -3.19 -3.68 -0.92; La 2.92 -1.67 -4.07; Al 5.04 -0.68 -1.42; O 4.49 0.02 -3.10; O -3.46 -0.07 -4.25; O -4.75 -1.30 -2.47", "rates": {"25 °C": {"free_energy_of_reaction_eV": -0.67}, "400 °C": {"free_energy_of_reaction_eV": 0.1}, "900 °C": {"free_energy_of_reaction_eV": 1.09}}}}, {"cell": 3, "atoms_M_and_X": [36, 99], "chosen_for": "being typical", "outcome": "The path has one saddle. The products' lowest form is 0.62 eV under the path's own end. M and X stay bonded in the products.", "over_the_free_gas_and_the_bare_film_eV": {"before the top": {"r²SCAN+rVV10": 0.88, "r²SCAN": 1.38, "rev-vdW-DF2": 1.01, "PBE0-D3(BJ)": 0.77}, "top": {"r²SCAN+rVV10": 1.81, "r²SCAN": 2.31, "rev-vdW-DF2": 1.91, "PBE0-D3(BJ)": 1.75}, "products": {"r²SCAN+rVV10": 1.11, "r²SCAN": 1.62, "rev-vdW-DF2": 1.19, "PBE0-D3(BJ)": 1.04}}, "barrier_eV": {"r²SCAN+rVV10": 0.93, "r²SCAN": 0.94, "rev-vdW-DF2": 0.9, "PBE0-D3(BJ)": 0.98}, "r²SCAN+rVV10": {"zero-point_energies_to_add_eV": {"before the top": 0.08, "top": 0.02, "products": 0.1}, "top's_imaginary_wavenumber_with_the_rest_of_the_film_held_per_cm": 153, "bare_film": {"M's_neighbours_Å": "O 2.33, O 2.40, O 2.52, O 2.53, O 2.54, O 2.61, O 2.96", "X's_neighbours_Å": "Al 1.76, La 2.33, La 2.47", "angles_at_X_from_M_degrees": [98, 131], "distances_Å": {"M–X": 2.33}, "Bader_charges": {"M": 2.15, "X": -1.52}, "gap_at_Γ_eV": {"r²SCAN+rVV10": 4.15, "PBE0-D3(BJ)": 6.04}}, "before the top": {"distances_Å": {"M–X": 2.39, "M–Y": 2.77, "Y–H": 1.08, "X–H": 2.87}, "Bader_charges": {"M": 2.16, "X": -1.5, "Y": -1.3, "H": 0.63}, "Y's_neighbours_Å": "H 1.08, C 1.43, Al 2.12, La 2.77", "other_bonds_changed": {"made": {"Al–O": 1, "Al–O(Y)": 1, "La–O": 6, "La–C": 1}, "parted": {"La–O": 5, "La(M)–O": 1}}, "gap_at_Γ_eV": {"r²SCAN+rVV10": 4.14, "PBE0-D3(BJ)": 6.01}}, "top": {"distances_Å": {"M–X": 2.59, "M–Y": 2.71, "Y–H": 1.14, "X–H": 1.29}, "Bader_charges": {"M": 2.17, "X": -1.49, "Y": -1.31, "H": 0.59}, "other_bonds_changed": {"made": {"Al–O": 1, "Al–O(Y)": 1, "La–O": 5, "La–C": 1}, "parted": {"La–O": 5}}, "gap_at_Γ_eV": {"r²SCAN+rVV10": 4.05, "PBE0-D3(BJ)": 5.91}}, "products": {"distances_Å": {"M–X": 2.62, "M–Y": 2.74, "Y–H": 3.22, "X–H": 0.97}, "Bader_charges": {"M": 2.18, "X": -1.43, "Y": -1.39, "H": 0.6}, "Y's_neighbours_Å": "C 1.42, Al 2.02, Al 2.05, La 2.74", "other_bonds_changed": {"made": {"Al–O": 1, "Al–O(Y)": 2, "La–O": 5, "La–C": 1}, "parted": {"La–O": 5}}, "gap_at_Γ_eV": {"r²SCAN+rVV10": 3.94, "PBE0-D3(BJ)": 5.81}}, "atoms_about_M_at_the_top_Å": "La(M) 0.00 0.00 0.00; O -2.30 0.51 -0.26; O -1.18 -2.06 -0.20; H(H) 0.44 2.00 1.22; O 1.21 -0.82 -1.99; O 1.62 -1.67 1.00; O(X) 1.03 1.20 2.05; O(Y) -0.27 2.63 0.59; O 1.98 1.74 -1.20; O -1.04 2.05 -2.21; Al -2.40 2.12 -1.00; La 1.20 -1.03 3.31; C 0.19 3.85 0.01; H 1.25 3.80 -0.23; Al 1.31 2.82 2.75; Al -1.79 3.34 1.78; H -0.44 4.10 -0.84; O -2.55 3.48 0.15; O -0.33 3.40 3.02; O 2.48 3.61 1.72; H 0.09 4.68 0.73; O 2.05 2.84 4.34", "rates": {"25 °C": {"log10_prefactor_per_s": 13.6, "log10_rate_once_there_per_s": -2.1, "log10_rate_at_1_bar_per_s": -28.1, "its_range_over_the_methods": [-36.6, -27.1], "free_energy_of_reaction_eV": 1.78}, "400 °C": {"log10_prefactor_per_s": 13.2, "log10_rate_once_there_per_s": 6.3, "log10_rate_at_1_bar_per_s": -11.1, "its_range_over_the_methods": [-14.9, -10.7], "free_energy_of_reaction_eV": 2.54}, "900 °C": {"log10_prefactor_per_s": 13.1, "log10_rate_once_there_per_s": 9.1, "log10_rate_at_1_bar_per_s": -5.2, "its_range_over_the_methods": [-7.3, -4.9], "free_energy_of_reaction_eV": 3.5}}}, "doubts": ["Some of these results are doubtful; see the notes after them."], "notes_on_the_results": {"doubts": ["With the gas taken from the path's start, the film relaxes to a form 0.90 eV over its first, so energies over the bare film may be too high by as much, and the barrier off by as much.", "The path's own end is only 0.07 eV under its top, so the way on to the products' lowest form may pass higher."]}}], "run_times": ["r²SCAN+rVV10 relaxation of the film alone, in VASP, 3 runs (105 atoms): 484 to 6,739 s each on 16 vCPUs (AMD EPYC, Intel Xeon).", "a search for the reaction's paths with the learned potential PET-MAD and D3(BJ), 3 runs (111 atoms): 4,913 to 6,903 s each on 8 vCPUs (AMD EPYC).", "r²SCAN+rVV10 search for the saddle and its two sides, in VASP, with the learned potential PET-MAD choosing the steps, 6 runs (111 atoms): 1,127 to 28,873 s each on 16 vCPUs (AMD EPYC, Intel Xeon).", "r²SCAN+rVV10 relaxation of the products, in VASP, with the learned potential PET-MAD choosing the steps, 7 runs (111 atoms): 475 to 1,233 s each on 16 vCPUs (AMD EPYC, Intel Xeon).", "single points in r²SCAN+rVV10, then rev-vdW-DF2, then r²SCAN, then PBE0-D3(BJ), in VASP, 16 runs (6 to 111 atoms): 226 to 12,016 s each on 16 vCPUs (AMD EPYC, Intel Xeon).", "r²SCAN+rVV10 vibrations of the reacting atoms, by finite differences, in VASP, 18 runs (105 to 111 atoms): 1,631 to 10,199 s each on 16 vCPUs (AMD EPYC, Intel Xeon).", "r²SCAN+rVV10 single points with no spin, opposed spins and as a triplet, in VASP, 9 runs (111 atoms): 1,183 to 5,115 s each on 16 vCPUs (AMD EPYC, Intel Xeon).", "r²SCAN+rVV10 relaxation of the film once the gas is taken out, in VASP, with the learned potential PET-MAD choosing the steps, 8 runs (105 atoms): 469 to 1,840 s each on 16 vCPUs (AMD EPYC, Intel Xeon).", "a search for the molecule's other poses with the learned potential PET-MAD and D3(BJ), 3 runs (111 atoms): 136 to 159 s each on 4 vCPUs (AMD EPYC, Intel Xeon).", "r²SCAN+rVV10 relaxation of the intact molecule, in VASP, with the learned potential PET-MAD choosing the steps, 2 runs (111 atoms): 292 to 347 s each on 16 vCPUs (AMD EPYC).", "r²SCAN+rVV10 relaxation and vibrations of the free gas, in VASP (6 atoms): 964 s on 16 vCPUs (AMD EPYC)."]}